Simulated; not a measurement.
{"formula": "SrCaMgGa", "space_group": "F-43m", "property": "plasma frequency and Fermi velocity", "method": {"name": "r²SCAN", "program": "The DFT code and BoltzTraP2 26.3.1", "known_error": "In our tests on 28 metals, its plasma frequencies missed the measured ones by 13% in the median and were mostly too high, most of all in the magnets Fe and FeSn, at 1.7 and 2.6 times the measured."}, "notes": ["BoltzTraP2 interpolated the bands from 413 irreducible k-points. The sums over the Fermi surface are at 300 K, without spin–orbit coupling. The plasma frequency is Drude's, unscreened. All electrons are taken to have one mean free path λ, which isn't calculated. Correlations that make electrons heavier are left out."], "values": {"plasma_frequency_eV": 4.39, "rms_fermi_velocity_1e5_m_per_s": 6.25, "resistivity_times_mean_free_path_1e-16_ohm_m2": 16.5}, "structure": {"cell": {"a": 7.788}, "sites": [["Sr", "4a", 0, 0, 0], ["Ca", "4b", 0.5, 0.5, 0.5], ["Mg", "4c", 0.25, 0.25, 0.25], ["Ga", "4d", 0.75, 0.75, 0.75]], "relaxed_in": "r²SCAN", "starting_structure": "a calculated one from the Alexandria database"}, "ground_state": {"method": "r²SCAN", "program": "dft", "energy_above_hull_meV_per_atom": 88, "magnetic_order": "none"}, "notes_on_the_results": {"notes": ["On their own k-mesh, these sums have 0.56 states per eV and atom at the Fermi level."]}, "run_times": {"this_property": ["r²SCAN single point with band energies, 7 runs (4 atoms, 7×7×7 k-mesh): from 4 s (bands at 35 k-points) to 18 s (bands at 320 k-points) on 4 vCPUs (AMD EPYC), summing to 77 s.", "BoltzTraP2, band interpolation and Boltzmann transport, 4 runs (4 atoms, 3 bands): from 6 s (72 irreducible k-points) to 10 s (413 irreducible k-points) on 4 vCPUs (AMD EPYC), summing to 29 s.", "Together these used 7.1 vCPU-minutes."]}}